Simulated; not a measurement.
{"formula": "Y3Pt4Si4", "space_group": "Immm", "property": "orbital make-up of the electronic states", "method": {"name": "r²SCAN, with Löwdin's projections of the states", "program": "our DFT code", "known_error": "In our tests on 61 crystals, our DFT code and VASP agreed within 0.05 eV on a centre and 1 point on a share nine times in ten, but another choice of orbitals often changes a share by 10 to 60% of itself, and typically moves a centre by 0.1 eV, or by 0.3 for an early metal's d and 0.7 for a metal's p."}, "notes": ["Our DFT code projects the states on free atoms' orbitals, made orthogonal by Löwdin's method, and our own script averages over energy, so counts and shares are approximate.", "A shell's centre is the mean energy of the middle 80% of its filled states, over all its element's atoms, and its marks are the means around their 10% and 90% points. Its count includes its share of the bonds, so a formally empty shell has one too.", "Energies are from the Fermi level, and states are counted down to −12 eV, or −17 for Y 4d and Si 3p. A shell may have gaps between its marks, so its centre is a mean and needn't be a level. Weight in a distant band can pull a mark far out, and the centre too.", "Densities of states are of both spins, and are converged to about 5%, except beside narrow peaks and in dips. Those at the Fermi level are averaged over about 0.1 eV, so beside a steep edge they take in its tail.", "The rest of the states lies in shells that aren't named, such as most elements' outer s, or in no orbital, as between the atoms. Most metals' empty p shells aren't projected on, so their neighbours' counts and shares take in part of that weight.", "The d shell of Y is wide enough to take in part of the neighbours' states, so its weight in the filled states and at the Fermi level can be too high.", "These states are calculated without spin–orbit coupling, which would split Pt 5d."], "values": {"filled_shells": {"Y 4d": {"electrons_per_atom": 2.0, "centre_eV": -2.82, "lower_mark_eV": -7.7, "upper_mark_eV": -0.3}, "Pt 5d": {"electrons_per_atom": 9.0, "centre_eV": -4.27, "lower_mark_eV": -6.3, "upper_mark_eV": -2.3}, "Si 3p": {"electrons_per_atom": 3.0, "centre_eV": -3.76, "lower_mark_eV": -6.8, "upper_mark_eV": -0.7}}, "states_at_the_fermi_level_per_eV_per_atom": 0.57, "mean_states_per_eV_per_atom_in_ranges_from_the_fermi_level": {"−1.5 to 0 eV": 0.47, "−0.3 to 0 eV": 0.58, "0 to 0.3 eV": 0.57, "0 to 1.5 eV": 0.39}, "shares_at_the_fermi_level_percent": {"Y 4d": 35, "Pt 5d": 27, "Si 3p": 26, "the rest": 12}, "states_at_the_fermi_level_per_eV_per_atom_of_its_element": {"Y 4d": 0.74, "Pt 5d": 0.42, "Si 3p": 0.41}}, "structure": {"cell": {"a": 4.043, "b": 4.138, "c": 24.4}, "sites": [["Y", "2a", 0, 0, 0], ["Y", "4j", 0.5, 0, 0.3549], ["Pt", "4i", 0, 0, 0.2463], ["Pt", "4j", 0.5, 0, 0.0961], ["Si", "4i", 0, 0, 0.4516], ["Si", "4j", 0.5, 0, 0.1926]], "relaxed_in": "r²SCAN", "starting_structure": "a calculated one from the Alexandria database"}, "ground_state": {"method": "r²SCAN", "program": "our DFT code", "energy_above_hull_meV_per_atom": 14, "magnetic_order": "none"}, "notes_on_the_results": {"notes": ["Within 1.5 eV of the Fermi level the density of states, per eV and atom and averaged over about 0.1 eV, is highest (0.61) at −0.10 eV. Within 1.5 eV of the Fermi level it is lowest (0.24) at +1.45 eV."]}, "run_times": {"this_property": ["Our DFT code, r²SCAN single point with density of states (11 atoms, 9×9×9 k-mesh, 17×17×17 k-mesh for the density of states): 53 s on 16 vCPUs (AMD EPYC)."]}}